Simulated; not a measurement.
{"formula": "CuBS2", "space_group": "I-42d", "property": "core-level binding energy in X-ray photoemission", "of": {"line": "Cu 2p3/2"}, "method": {"name": "HSE06 without the valence electrons' spin–orbit coupling, with a core electron taken out of one atom in a supercell of 64 atoms, and the valence electrons relaxed (ΔSCF)", "program": "dft", "known_error": "In our tests without moments, this calculation in HSE06 put 15 measured lines of elements past Ti too low by 0.4 to 2.8 eV, so only differences between one element's crystals should be set against measurements."}, "notes": ["The hole leaves the supercell charged. The DFT code adds 0.28 eV for its periodic images, with the electrons' permittivity of 7.6 to 7.9 that it gives in r²SCAN.", "Counted from the valence band's top, an energy tells as much of that top as of the atom's charge, and a spectrum that is counted from the Fermi level would lie higher.", "The energies are the calculation's own, with no measured line to set their scale. In the supercell, the DFT code's search for a lower state of the electrons was off. Satellites, vibrations and surfaces are left out.", "The remaining notes are on the crystal's structure and ground state.", "r²SCAN puts Cu's and Ag's filled d levels too high, so such a compound's gap is typically 0.6 to 1.1 eV too narrow, and can close."], "structure": {"cell": {"a": 4.988, "c": 9.042}, "sites": [["Cu", "4a", 0, 0, 0], ["B", "4b", 0, 0, 0.5], ["S", "8d", 0.303, 0.25, 0.125]], "relaxed_in": "r²SCAN", "starting_structure": "a calculated one from the Materials Project"}, "values": {"binding_energy_from_the_valence_band_top_eV": 929.79, "counted_from": "the valence band's top"}, "ground_state": {"method": "r²SCAN", "program": "dft", "energy_above_hull_meV_per_atom": 0, "magnetic_order": "none"}, "notes_on_the_results": {"notes": ["The same calculation in plain r²SCAN gives 935.77 eV. Part of that difference is the core's own, and alike in all of the element's crystals."]}, "run_times": {"this_property": ["HSE06 single point (8 atoms, 128 k-points): 16 s on 16 vCPUs (AMD EPYC).", "r²SCAN DFPT permittivity and Born charges with their ground state (8 atoms, 200 k-points, further k-points of its own for the field's response): 10 s on 16 vCPUs (AMD EPYC).", "pydefect, image-charge correction: 2 s on 4 vCPUs (AMD EPYC).", "HSE06 ΔSCF core-level binding energy from a ground state and a spin-polarised core-hole run (64 atoms, 16 k-points): 16 min on 32 vCPUs (AMD EPYC).", "r²SCAN single point (8 atoms, 128 k-points): 5 s on 4 vCPUs (AMD EPYC).", "r²SCAN ΔSCF core-level binding energy from a ground state and a spin-polarised core-hole run (64 atoms, 16 k-points): 65 s on 16 vCPUs (AMD EPYC).", "Together these used 8.9 vCPU-hours."]}}